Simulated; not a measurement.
{"material": "amorphous Al₈₈Zr₁₂ oxide", "family": "amorphous high-κ oxides", "design": {"base": "Al", "second": "Zr", "second_percent": 12, "third": null, "third_percent": 0, "fourth": null, "fourth_percent": 0, "nitrogen": 0}, "nominal_atomic_percent": {"Al": 34.38, "O": 60.94, "Zr": 4.69}, "method": "One cell of this glass, which learned potentials quenched from the melt and DFT then relaxed. One cell's values scatter about the glass's. Springs kept the hot anions from pairing. So fast a quench leaves more disorder than a real glass has, and the composition may really crystallise or unmix. VASP then calculated the cells in r²SCAN+rVV10 at one k-point, without spin. A cell counts as relaxed if no force is over 0.15 eV/Å. A learned potential proposes how the ions follow a strain or a field, and directions in which it slides are pinned. That can leave one cell's modulus a fifth too high. The moduli are Voigt's averages, an upper bound. Neighbours are counted within 1.32 times the cation's usual distance to its three nearest anions, and their means are over the cations. The mean bond length averages each kind of bond's median. The formation energy is from the elements' crystals and molecules, whose runs had their own cutoff and k-meshes, with no correction. The electrons' responses are plain r²SCAN's. The spectrum is of independent electrons on a finer mesh, with the empty bands raised by HSE06's shift. Tauc's line is fitted where α is 30,000 to 200,000 per cm, and no gap is given where it ends well below the cells' lowest transitions. The index is at 633 nm, from ε∞ in a finite field, with that spectrum's dispersion.", "check_against_measurements": {"summary": "Against measurements on dense films and bulk glasses of oxides and oxynitrides, this method's mean error, and its root-mean-square error in a change, were: density 1% low and 5% (45 cases); Young's modulus 18% low and 21% (29 cases); index 1% high and 3% (34 cases); dielectric constant κ 3% low and 37% (76 cases); Tauc gap 13% low and 23% (31 cases, and 1 with no value). Over amorphous materials of all sorts, they were 1% high and 2% for 50 bond lengths, and 1% high and 13% for 53 coordination numbers. No formation energy or thermal conductivity was compared.", "properties": {"density": {"bar": "met", "least_change_taken_as_resolved": "12%"}, "Young's modulus": {"bar": "missed, with an error in a change of 21% (23% among films), against a bar of 11% and 64% for predicting no change", "least_change_taken_as_resolved": "26%"}, "refractive index": {"bar": "missed, with an error in a change of 4.1% among films, against a bar of 3.5% and 19% for predicting no change", "least_change_taken_as_resolved": "7%"}, "dielectric constant κ": {"bar": "missed, with an error in a change of 37% (45% among films), against a bar of 15% and 90% for predicting no change", "least_change_taken_as_resolved": "57%"}, "Tauc gap": {"bar": "missed, with an error in a change of 23%, against a bar of 9% and 39% for predicting no change", "least_change_taken_as_resolved": "26%"}, "mean bond length": {"bar": "missed, with an error in a change of 2.7% among films, against a bar of 2% and 22% for predicting no change", "least_change_taken_as_resolved": "4%"}, "mean coordination number": {"bar": "missed, with an error in a change of 13% (15% among films), against a bar of 10% and 69% for predicting no change", "least_change_taken_as_resolved": "17%"}}}, "atoms_in_the_cell": {"Al": 34, "O": 59, "Zr": 4}, "density_g_per_cm3": 3.436, "youngs_modulus_gpa": 172.551, "mean_coordination": 4.816, "mean_bond_length_angstrom": 1.852, "formation_energy_ev_per_atom": -3.297, "static_dielectric_constant": 9.759, "refractive_index": 1.73, "tauc_gap_ev": 5.923, "bulk_modulus_gpa": 149.742, "shear_modulus_gpa": 65.963, "electronic_dielectric_constant": 2.941, "hse06_gap_between_levels_at_gamma_ev": 5.55, "failures": [], "structure_from_the_learned_potential": {"cubic_cell_side_angstrom": 10.248, "positions_angstrom": {"Al": [[3.308, 9.143, 6.304], [7.471, 6.641, 10.043], [0.245, 8.351, 6.555], [9.86, 5.616, 1.803], [0.892, 3.234, 1.978], [1.834, 6.819, 4.964], [5.781, 2.444, 8.327], [1.362, 8.185, 2.179], [7.371, 9.194, 1.476], [1.465, 0.041, 4.312], [0.065, 8.069, 10.004], [3.838, 1.58, 5.672], [10.182, 1.85, 5.645], [1.972, 3.5, 4.713], [5.279, 0.804, 0.722], [8.412, 0.054, 3.714], [9.2, 7.51, 3.998], [5.506, 9.649, 3.944], [8.85, 4.262, 4.237], [9.373, 1.326, 0.818], [0.717, 0.395, 8.501], [2.89, 7.061, 8.849], [4.134, 2.749, 2.3], [7.463, 7.892, 6.74], [2.176, 0.381, 1.009], [4.916, 6.871, 4.788], [2.669, 5.253, 2.454], [4.633, 4.857, 10.21], [7.855, 10.002, 9.0], [0.893, 5.655, 7.894], [3.87, 4.421, 7.301], [7.101, 0.918, 6.446], [3.628, 0.037, 8.803], [7.017, 5.169, 7.189]], "O": [[3.385, 7.454, 5.501], [3.407, 0.547, 7.102], [6.518, 7.634, 0.983], [5.834, 2.521, 1.318], [7.437, 9.511, 7.33], [7.126, 3.763, 8.203], [3.946, 9.44, 0.28], [0.81, 6.67, 6.427], [0.146, 3.485, 4.942], [2.687, 5.554, 7.845], [6.957, 0.209, 4.728], [5.584, 2.074, 6.463], [4.644, 2.397, 4.003], [2.036, 9.785, 2.759], [2.794, 7.05, 2.174], [9.44, 0.638, 9.438], [1.553, 9.278, 5.796], [3.363, 8.545, 8.042], [2.097, 5.286, 4.209], [7.757, 4.746, 5.648], [6.812, 10.188, 0.106], [0.354, 1.644, 7.346], [9.15, 5.864, 3.503], [8.602, 5.521, 0.61], [3.616, 1.359, 1.417], [7.277, 1.378, 8.259], [4.06, 6.547, 10.036], [4.507, 3.76, 8.801], [2.356, 3.223, 2.97], [10.018, 4.391, 8.054], [6.321, 5.156, 0.191], [8.195, 8.627, 3.103], [1.119, 6.838, 9.209], [9.49, 3.696, 2.431], [3.953, 4.406, 1.518], [5.338, 5.073, 6.594], [6.182, 7.551, 5.714], [8.456, 2.027, 6.112], [8.622, 2.763, 0.123], [5.045, 7.998, 3.443], [4.899, 1.191, 9.225], [0.733, 7.783, 3.902], [10.242, 7.294, 1.465], [2.122, 0.725, 9.431], [3.235, 3.399, 6.034], [7.445, 6.647, 8.092], [5.761, 9.951, 2.213], [9.943, 0.464, 4.469], [0.781, 1.639, 1.301], [4.158, 10.108, 4.958], [8.954, 8.016, 5.721], [8.52, 8.34, 9.896], [1.171, 9.156, 0.607], [8.44, 0.536, 2.028], [0.227, 8.984, 8.152], [4.876, 5.314, 3.984], [1.93, 1.608, 4.987], [1.217, 4.889, 1.434], [7.277, 3.695, 3.426]], "Zr": [[7.42, 3.819, 1.346], [5.826, 3.845, 4.839], [4.574, 7.965, 1.436], [8.933, 2.744, 8.258]]}}, "structure_relaxed_by_dft": {"cubic_cell_side_angstrom": 10.247, "positions_angstrom": {"Al": [[3.305, 9.144, 6.305], [7.474, 6.641, 10.039], [0.246, 8.355, 6.554], [9.861, 5.616, 1.806], [0.896, 3.23, 1.986], [1.837, 6.821, 4.964], [5.784, 2.447, 8.331], [1.369, 8.182, 2.181], [7.373, 9.194, 1.477], [1.467, 0.041, 4.313], [0.069, 8.064, 10.009], [3.831, 1.585, 5.67], [10.184, 1.845, 5.639], [1.966, 3.503, 4.716], [5.279, 0.8, 0.717], [8.405, 0.059, 3.717], [9.204, 7.512, 3.994], [5.49, 9.674, 3.933], [8.845, 4.256, 4.237], [9.362, 1.337, 0.821], [0.718, 0.393, 8.503], [2.886, 7.06, 8.851], [4.137, 2.744, 2.298], [7.468, 7.892, 6.739], [2.168, 0.389, 1.011], [4.918, 6.878, 4.78], [2.673, 5.252, 2.464], [4.631, 4.856, 10.215], [7.861, 9.998, 9.0], [0.89, 5.655, 7.888], [3.864, 4.416, 7.304], [7.096, 0.918, 6.443], [3.633, 0.039, 8.8], [7.02, 5.167, 7.187]], "O": [[3.388, 7.458, 5.494], [3.408, 0.548, 7.101], [6.523, 7.634, 0.979], [5.828, 2.521, 1.308], [7.427, 9.51, 7.332], [7.124, 3.762, 8.199], [3.971, 9.436, 0.264], [0.812, 6.677, 6.426], [0.141, 3.485, 4.942], [2.685, 5.555, 7.84], [6.945, 0.199, 4.732], [5.58, 2.072, 6.463], [4.647, 2.392, 4.002], [2.03, 9.789, 2.755], [2.801, 7.049, 2.183], [9.442, 0.64, 9.443], [1.553, 9.277, 5.795], [3.363, 8.541, 8.038], [2.096, 5.285, 4.214], [7.756, 4.744, 5.645], [6.818, 10.188, 0.106], [0.346, 1.632, 7.343], [9.159, 5.86, 3.505], [8.601, 5.519, 0.613], [3.613, 1.351, 1.421], [7.283, 1.379, 8.256], [4.056, 6.546, 10.039], [4.506, 3.761, 8.806], [2.36, 3.221, 2.975], [10.001, 4.398, 8.048], [6.317, 5.164, 0.189], [8.191, 8.627, 3.103], [1.115, 6.836, 9.207], [9.486, 3.683, 2.428], [3.953, 4.405, 1.523], [5.341, 5.045, 6.599], [6.184, 7.514, 5.733], [8.453, 2.02, 6.095], [8.61, 2.766, 0.116], [5.055, 8.012, 3.442], [4.902, 1.195, 9.221], [0.738, 7.782, 3.9], [10.243, 7.296, 1.471], [2.123, 0.728, 9.432], [3.228, 3.398, 6.034], [7.448, 6.646, 8.095], [5.761, 9.962, 2.21], [9.944, 0.463, 4.461], [0.776, 1.644, 1.295], [4.14, 10.11, 4.948], [8.955, 8.02, 5.718], [8.527, 8.336, 9.896], [1.191, 9.145, 0.6], [8.439, 0.538, 2.031], [0.217, 8.987, 8.154], [4.878, 5.32, 3.977], [1.921, 1.612, 4.99], [1.216, 4.888, 1.449], [7.272, 3.696, 3.426]], "Zr": [[7.422, 3.829, 1.344], [5.824, 3.847, 4.845], [4.579, 7.962, 1.433], [8.931, 2.737, 8.252]]}}, "run_times": ["melt and quench on the learned potential PET-MAD-S 1.6 (with VASP's single points, to correct its pressure), 6 runs (97 to 100 atoms): 5,887 to 7,781 s each on 4 vCPUs (AMD EPYC).", "r²SCAN+rVV10 relaxation in VASP, 6 runs (97 to 100 atoms): 169 to 332 s each on 16 vCPUs (AMD EPYC, Intel Xeon).", "r²SCAN response to a field in VASP, 4 runs (97 to 100 atoms): 637 to 1,024 s each on 16 vCPUs (AMD EPYC, Intel Xeon).", "r²SCAN+rVV10 force constants in VASP, 4 runs (97 to 100 atoms): 427 to 830 s each on 16 vCPUs (AMD EPYC).", "r²SCAN+rVV10 elastic constants in VASP, 6 runs (97 to 100 atoms): 725 to 1,047 s each on 16 vCPUs (AMD EPYC, Intel Xeon).", "HSE06 levels in VASP, 4 runs (97 to 100 atoms): 125 to 184 s each on 16 vCPUs (AMD EPYC, Intel Xeon).", "r²SCAN optical spectrum in VASP, 4 runs (97 to 100 atoms): 295 to 479 s each on 16 vCPUs (AMD EPYC, Intel Xeon)."]}